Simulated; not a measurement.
{"material": "Fm-3m ScAs(100) on Fm-3m TbAs(100)", "family": "joints between two conductors", "design": {"substrate": "TbAs", "film": "ScAs", "fit": 1}, "method": "One abrupt interface between two stoichiometric slabs in vacuum, at 0 K, with the film strained to the substrate. Indices are on the axes of each space group's standard setting. Each crystal was relaxed beforehand in r²SCAN+rVV10 in VASP. The learned potential PET-MAD ranked its faces and endings, and with D3 chose the arrangement, and but for magnetic metals and some other magnets set the film's thinning and inner displacements and each slab's far face, which DFT holds as they are. r²SCAN+rVV10 in our DFT code (PAW, 480 eV, dipole correction) relaxed up to 6 Å on each side of the interface, and the same atoms of each slab alone, for up to three pairs of endings. The values are those of the pair with the highest work of separation less the cost of its two cuts, which is the potential's less what the bare slabs gain in DFT.", "check_against_measurements": {"summary": "The works were compared with published values for 30 pairs. The 6 pairs of solid elements, whose values rest on estimated surface energies, were 0.27 J/m² off (root mean square), but the 24 of a metal on a carbide, nitride or boride, mostly measured as liquid drops and then raised by 28% (the median by which the solid metals' calculated surface energies exceed their liquids' measured surface tensions), were 1.3 J/m² too high on average, and their differences hardly beat predicting none (1.15 against 1.26 J/m²). The work functions of 41 faces, nearly all of elements, were 0.31 eV off, and 0.11 eV too low on average. Works between other compounds, and the distance, are unchecked. About a fifth of the library was added after this comparison: most of its magnets, ordered alloys and semimetals, every crystal of over 24 atoms, and those with Pr, Nd or a noble gas.", "properties": {"work of separation": {"bar": "missed, with an error in a change of 1.18 J/m², against a bar of 0.45 and 1.44 for predicting no change", "least_change_taken_as_resolved": "1.45 J/m²"}, "contact potential": {"bar": "missed, with an error in a change of 0.41 eV, against a bar of 0.30 and 0.82 for predicting no change", "least_change_taken_as_resolved": "0.45 eV"}}}, "known_limit": "Where our DFT code holds a lanthanide's 4f shell in the core, it uses pslibrary's PAW files with an added f projector. That projector was set by agreement with VASP, so a repeat in VASP isn't wholly independent.", "warnings": ["The 4f electrons of Tb are held in the core, as for a trivalent atom, by pslibrary's PAW files with an added f projector that was set by agreement with VASP.", "Nothing tests how far the two crystals would react in time, or whether this interface could be grown. Other faces, endings or oxygen contents can give very different values."], "caution": "Some of these results are doubtful; see the notes after them.", "substrate": {"formula": "TbAs", "space_group": "Fm-3m", "lattice_lengths_A": [5.824, 5.824, 5.824], "face": "(100)", "cells_in_the_ending": 1, "outer_planes_before_relaxing": "TbAs, TbAs at 2.9 Å", "on_the_relaxed_bare_face": "each element's outermost atom lies at a depth of 0.0 Å for As and 0.1 Å for Tb", "bare_work_function_eV": 3.97}, "film": {"formula": "ScAs", "space_group": "Fm-3m", "lattice_lengths_A": [5.47, 5.47, 5.47], "face": "(100)", "cells_in_the_ending": 1, "outer_planes_before_relaxing": "ScAs, ScAs at 2.7 Å", "on_the_relaxed_bare_face": "each element's outermost atom lies at a depth of 0.0 Å for As and 0.2 Å for Sc", "note": "The lattice lengths are the unstrained crystal's, and the bare levels the strained film's.", "bare_work_function_eV": 4.34}, "fit": "9 cells of ScAs(100) on 8 of TbAs(100), with [01-1] along [001], in 135.7 Å² and 154 atoms; the film is strained by +0.4% and +0.4% in the plane and +0.0% along its normal", "values": {"work_of_separation_J_per_m2": 0.66, "shortest_distance_across_A": 2.93, "contact_potential_eV": 0.37}, "standard_errors": {"contact_potential_eV": 0.06}, "definitions": {"work_of_separation_J_per_m2": "The energy to part the interface into two relaxed slabs, with the film still strained.", "shortest_distance_across_A": "The shortest distance between an atom of the substrate and one of the film.", "contact_potential_eV": "The film's work function less the substrate's, on the bare faces that join.", "standard_errors": "Rough allowances for tied endings, a field in a slab, charge in r²SCAN's bands or a semimetal's gap on the k-mesh. They aren't statistical, and leave out the method's own error."}, "search": ["the learned potential PET-MAD, with D3's dispersion, relaxed 32 placings, and has a work of separation of 0.77 J/m² for this one", "TbAs ends, before relaxing and in one cell of its face, in TbAs, TbAs at 2.9 Å", "ScAs ends, before relaxing and in one cell of its face, in ScAs, ScAs at 2.7 Å", "the potential has no spin, and was given Y in place of Tb"], "other_endings": [], "bonding": "shortest distance across 2.93 Å (Sc–As, the film's atom first); contacts within 1.17 times their covalent radii and 0.7 Å of both atoms' shortest: Sc–As 3.7 per nm² at 2.93–3.35 Å, As–Tb 5.9 per nm² at 3.16–3.65 Å, Sc–Tb 8.8 per nm² at 3.42–3.86 Å", "structure": {"cell_A": [[8.236, 8.236, 0.0], [-8.236, 8.236, 0.0], [0.0, 0.0, 35.84]], "symbols": "Tb As Tb As Tb As Tb As Tb As Tb As Tb As Tb As Tb As Tb As Tb As Tb As Tb As Tb As Tb As Tb As Tb As Tb As Tb As Tb As Tb As Tb As Tb As Tb As Tb As Tb As Tb As Tb As Tb As Tb As Tb As Tb As Sc As Sc As Sc As Sc As Sc As Sc As Sc As Sc As Sc As Sc As Sc As Sc As Sc As Sc As Sc As Sc As Sc As Sc As Sc As Sc As Sc As Sc As Sc As Sc As Sc As Sc As Sc As Sc As Sc As Sc As Sc As Sc As Sc As Sc As Sc As Sc As Sc As Sc As Sc As Sc As Sc As Sc As Sc As Sc As Sc As", "substrate_atoms": 64, "positions_from_the_learned_potential_A": [[-2.06, 6.18, 6.69], [-4.12, 4.12, 6.55], [-4.12, 4.12, 9.48], [-2.06, 6.18, 9.51], [-2.06, 6.18, 12.42], [-4.12, 8.24, 12.41], [-4.11, 4.13, 15.25], [-2.06, 6.18, 15.36], [-2.06, 10.3, 6.69], [-4.12, 8.24, 6.55], [-4.12, 8.24, 9.48], [-2.06, 10.3, 9.51], [-2.02, 10.3, 12.4], [4.11, 4.12, 12.41], [-4.15, 8.27, 15.23], [-1.97, 10.3, 15.28], [2.06, 2.06, 6.69], [-0.0, 0.0, 6.55], [-0.0, 0.0, 9.48], [2.06, 2.06, 9.51], [2.06, 2.07, 12.4], [0.0, 4.12, 12.41], [-8.2, 8.26, 15.23], [2.06, 2.07, 15.31], [2.06, 6.18, 6.69], [-0.0, 4.12, 6.55], [-0.0, 4.12, 9.48], [2.06, 6.18, 9.51], [2.06, 6.21, 12.4], [-0.01, 8.23, 12.36], [0.02, 4.1, 15.24], [2.06, 6.27, 15.28], [2.06, 10.3, 6.69], [-0.0, 8.24, 6.55], [-0.0, 8.24, 9.48], [2.06, 10.3, 9.51], [2.06, 10.29, 12.36], [-0.0, 12.37, 12.37], [-0.02, 8.23, 15.24], [2.06, 10.27, 15.18], [-6.18, 6.18, 6.69], [-0.0, 12.36, 6.55], [-0.0, 12.36, 9.48], [-6.18, 6.18, 9.51], [2.06, 14.38, 12.4], [0.01, 0.01, 12.41], [-0.0, 12.36, 15.25], [2.06, 14.33, 15.29], [6.17, 6.18, 6.69], [4.12, 4.12, 6.55], [4.12, 4.12, 9.48], [6.17, 6.18, 9.51], [6.18, 6.18, 12.42], [4.13, 8.23, 12.36], [4.1, 4.1, 15.24], [-2.05, 14.41, 15.36], [-2.06, 2.06, 6.69], [4.12, 8.24, 6.55], [4.12, 8.24, 9.48], [-2.06, 2.06, 9.51], [6.15, 10.3, 12.4], [-4.11, 4.13, 12.37], [4.14, 8.23, 15.24], [6.1, 10.3, 15.28], [4.8, 4.89, 29.11], [-0.68, 13.13, 29.29], [-0.68, 13.13, 26.5], [4.81, 4.89, 26.48], [4.81, 4.89, 23.77], [-0.68, 13.12, 23.77], [-0.65, 13.09, 21.04], [4.81, 4.89, 21.06], [4.85, 4.93, 18.47], [-0.65, 13.08, 18.28], [7.55, 7.64, 29.11], [-6.17, 7.64, 29.29], [-6.17, 7.63, 26.5], [7.55, 7.63, 26.48], [7.55, 7.63, 23.77], [-6.17, 7.63, 23.77], [-6.18, 7.66, 21.03], [7.54, 7.63, 21.06], [7.5, 7.59, 18.48], [-6.18, 7.68, 18.22], [2.06, 2.15, 29.11], [-3.43, 10.38, 29.29], [-3.43, 10.38, 26.5], [2.06, 2.14, 26.48], [2.06, 2.14, 23.77], [-3.43, 10.38, 23.77], [-3.46, 10.38, 21.03], [2.06, 2.14, 21.03], [2.06, 2.14, 18.22], [-3.48, 10.38, 18.23], [-0.69, 10.38, 29.11], [2.06, 10.38, 29.29], [2.06, 10.38, 26.5], [-0.69, 10.38, 26.48], [-0.68, 10.38, 23.77], [2.06, 10.38, 23.77], [2.06, 10.39, 21.07], [-0.7, 10.38, 21.05], [-0.73, 10.37, 18.36], [2.05, 10.4, 18.36], [2.06, 13.13, 29.11], [-3.43, 4.89, 29.29], [-3.43, 4.89, 26.5], [2.06, 13.12, 26.48], [2.06, 13.12, 23.77], [-3.43, 4.89, 23.77], [-3.46, 4.85, 21.04], [2.06, 13.14, 21.04], [2.06, 13.19, 18.34], [-3.47, 4.84, 18.27], [-3.43, 7.64, 29.11], [-0.68, 7.64, 29.29], [-0.68, 7.63, 26.5], [-3.43, 7.63, 26.48], [-3.43, 7.63, 23.77], [-0.68, 7.63, 23.77], [-0.65, 7.66, 21.04], [-3.43, 7.63, 21.06], [-3.38, 7.58, 18.48], [-0.64, 7.67, 18.27], [2.06, 7.64, 29.11], [4.81, 7.64, 29.29], [4.81, 7.63, 26.5], [2.06, 7.63, 26.48], [2.06, 7.63, 23.77], [4.81, 7.63, 23.77], [4.77, 7.66, 21.04], [2.06, 7.62, 21.04], [2.06, 7.6, 18.35], [4.76, 7.67, 18.27], [4.8, 10.38, 29.11], [-0.68, 2.14, 29.29], [-0.68, 2.14, 26.5], [4.81, 10.38, 26.48], [4.81, 10.38, 23.77], [-0.68, 2.14, 23.77], [-0.66, 2.15, 21.03], [4.82, 10.38, 21.04], [4.84, 10.37, 18.35], [-0.64, 2.15, 18.23], [-0.69, 4.89, 29.11], [2.06, 4.89, 29.29], [2.06, 4.89, 26.5], [-0.69, 4.89, 26.48], [-0.68, 4.89, 23.77], [2.06, 4.89, 23.77], [2.06, 4.86, 21.04], [-0.69, 4.89, 21.06], [-0.74, 4.93, 18.47], [2.06, 4.83, 18.24]], "relaxed_positions_A": [[-2.06, 6.18, 6.69], [-4.12, 4.12, 6.55], [-4.12, 4.12, 9.48], [-2.06, 6.18, 9.51], [-2.06, 6.18, 12.4], [-4.12, 8.24, 12.42], [-4.11, 4.13, 15.25], [-2.06, 6.18, 15.38], [-2.06, 10.3, 6.69], [-4.12, 8.24, 6.55], [-4.12, 8.24, 9.48], [-2.06, 10.3, 9.51], [-2.04, 10.3, 12.41], [4.12, 4.12, 12.41], [-4.15, 8.28, 15.24], [-1.98, 10.31, 15.3], [2.06, 2.06, 6.69], [-0.0, 0.0, 6.55], [-0.0, 0.0, 9.48], [2.06, 2.06, 9.51], [2.06, 2.07, 12.4], [0.0, 4.12, 12.41], [-8.2, 8.28, 15.24], [2.06, 2.07, 15.32], [2.06, 6.18, 6.69], [-0.0, 4.12, 6.55], [-0.0, 4.12, 9.48], [2.06, 6.18, 9.51], [2.06, 6.2, 12.4], [-0.01, 8.24, 12.36], [0.03, 4.1, 15.25], [2.06, 6.27, 15.3], [2.06, 10.3, 6.69], [-0.0, 8.24, 6.55], [-0.0, 8.24, 9.48], [2.06, 10.3, 9.51], [2.06, 10.3, 12.35], [-0.01, 12.37, 12.36], [-0.01, 8.23, 15.24], [2.06, 10.29, 15.22], [-6.18, 6.18, 6.69], [-0.0, 12.36, 6.55], [-0.0, 12.36, 9.48], [-6.18, 6.18, 9.51], [2.06, 14.4, 12.41], [0.0, 0.01, 12.42], [-0.0, 12.37, 15.25], [2.06, 14.34, 15.31], [6.17, 6.18, 6.69], [4.12, 4.12, 6.55], [4.12, 4.12, 9.48], [6.17, 6.18, 9.51], [6.17, 6.18, 12.4], [4.12, 8.24, 12.36], [4.09, 4.1, 15.25], [-2.06, 14.42, 15.38], [-2.06, 2.06, 6.69], [4.12, 8.24, 6.55], [4.12, 8.24, 9.48], [-2.06, 2.06, 9.51], [6.16, 10.3, 12.41], [-4.11, 4.13, 12.36], [4.13, 8.23, 15.24], [6.09, 10.31, 15.3], [4.8, 4.89, 29.14], [-0.69, 13.12, 29.32], [-0.69, 13.12, 26.53], [4.8, 4.89, 26.5], [4.8, 4.88, 23.79], [-0.69, 13.12, 23.79], [-0.66, 13.1, 21.07], [4.81, 4.89, 21.08], [4.85, 4.93, 18.49], [-0.65, 13.08, 18.29], [7.55, 7.64, 29.14], [-6.18, 7.63, 29.32], [-6.18, 7.63, 26.53], [7.55, 7.63, 26.5], [7.55, 7.63, 23.79], [-6.18, 7.63, 23.79], [-6.18, 7.65, 21.06], [7.55, 7.63, 21.08], [7.5, 7.59, 18.5], [-6.18, 7.66, 18.21], [2.06, 2.14, 29.14], [-3.43, 10.38, 29.32], [-3.43, 10.38, 26.53], [2.06, 2.14, 26.5], [2.06, 2.14, 23.79], [-3.43, 10.37, 23.79], [-3.46, 10.38, 21.06], [2.06, 2.14, 21.05], [2.06, 2.13, 18.25], [-3.47, 10.38, 18.22], [-0.69, 10.38, 29.14], [2.06, 10.38, 29.32], [2.06, 10.38, 26.53], [-0.69, 10.38, 26.5], [-0.69, 10.37, 23.79], [2.06, 10.37, 23.79], [2.06, 10.38, 21.09], [-0.7, 10.37, 21.06], [-0.73, 10.37, 18.37], [2.06, 10.39, 18.32], [2.06, 13.13, 29.14], [-3.43, 4.89, 29.32], [-3.43, 4.89, 26.53], [2.06, 13.12, 26.5], [2.06, 13.12, 23.79], [-3.43, 4.88, 23.79], [-3.46, 4.86, 21.07], [2.06, 13.13, 21.06], [2.06, 13.16, 18.37], [-3.47, 4.85, 18.29], [-3.44, 7.64, 29.14], [-0.69, 7.63, 29.32], [-0.69, 7.63, 26.53], [-3.43, 7.63, 26.5], [-3.43, 7.63, 23.79], [-0.69, 7.63, 23.79], [-0.66, 7.65, 21.07], [-3.43, 7.63, 21.08], [-3.39, 7.59, 18.5], [-0.65, 7.66, 18.28], [2.06, 7.64, 29.14], [4.8, 7.63, 29.32], [4.8, 7.63, 26.53], [2.06, 7.63, 26.5], [2.06, 7.63, 23.79], [4.8, 7.63, 23.79], [4.78, 7.65, 21.07], [2.06, 7.62, 21.06], [2.06, 7.59, 18.37], [4.77, 7.66, 18.28], [4.8, 10.38, 29.14], [-0.69, 2.14, 29.32], [-0.69, 2.14, 26.53], [4.8, 10.38, 26.5], [4.8, 10.37, 23.79], [-0.69, 2.14, 23.79], [-0.66, 2.14, 21.06], [4.81, 10.37, 21.06], [4.84, 10.37, 18.37], [-0.65, 2.14, 18.22], [-0.69, 4.89, 29.14], [2.06, 4.89, 29.32], [2.06, 4.89, 26.53], [-0.69, 4.89, 26.5], [-0.69, 4.88, 23.79], [2.06, 4.88, 23.79], [2.06, 4.86, 21.06], [-0.69, 4.89, 21.08], [-0.73, 4.93, 18.49], [2.06, 4.84, 18.22]], "largest_force_eV_per_A": 0.032}, "notes_on_the_results": {"warnings": ["TbAs has few states at its Fermi level, which its faces, strain or doping can therefore move, and it's calculated without spin–orbit coupling. On this k-mesh its slab shows a gap of 0.11 eV, within which that level is unsure, and the standard errors allow half of it.", "ScAs has few states at its Fermi level, which its faces, strain or doping can therefore move, and it's calculated without spin–orbit coupling."]}, "run_times": ["structure search with the learned potential PET-MAD and D3 (154 atoms): 143 s on 16 vCPUs (AMD EPYC).", "r²SCAN+rVV10 relaxation of a slab in our DFT code, 3 runs (64 to 154 atoms): 41 to 345 s each on 16 vCPUs (AMD EPYC, Intel Xeon).", "r²SCAN+rVV10 single point of a slab in our DFT code, 2 runs (90 to 154 atoms): 150 to 524 s each on 60 vCPUs (AMD EPYC, Intel Xeon).", "r²SCAN+rVV10 single point of a slab in our DFT code (64 atoms): 120 s on 16 vCPUs (AMD EPYC)."]}